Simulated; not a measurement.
{"material": "amorphous Zn₄₉Mg₂₆Al₁₈Ga₇ oxide", "nominal_atomic_percent": {"Al": 8.47, "Ga": 3.29, "Mg": 12.24, "O": 52.94, "Zn": 23.06}, "how_its_cells_were_made": "The learned potential PET-MAD-S 1.6 cooled 6 melts of about 101 atoms (starting temperature 3000 to 3400 K) at 67 to 210 K/ps, with its pressure corrected to DFT's, to 45% of their starting temperature, and then to 300 K in a few ps. VASP, in r²SCAN+rVV10 without spin, then relaxed each glass's atoms and volume at 0 K. Springs kept the hot anions from pairing. So fast a quench leaves more disorder than a real glass has, and the composition may really crystallise or unmix.", "cell": "Number 1 of 6. One cell's values scatter about the glass's.", "atoms_in_the_cell": {"Al": 9, "Ga": 3, "Mg": 12, "O": 53, "Zn": 23}, "structure": {"method": "A learned potential's quench, last relaxed in r²SCAN+rVV10 by our DFT code.", "cubic_cell_side_angstrom": 10.582, "positions_angstrom": {"Al": [[6.33, 8.33, 1.7], [2.58, 9.35, 6.12], [2.12, 4.21, 4.75], [2.18, 7.07, 3.73], [6.56, 1.4, 3.79], [5.26, 1.89, 9.39], [2.04, 5.44, 7.45], [3.08, 10.12, 9.1], [5.46, 5.26, 0.41]], "Ga": [[5.41, 6.55, 6.4], [5.83, 9.15, 9.11], [4.67, 2.73, 1.56]], "Mg": [[10.27, 6.03, 9.7], [8.81, 8.78, 9.75], [9.54, 7.32, 2.36], [4.9, 5.53, 3.2], [1.63, 2.25, 2.36], [2.69, 4.33, 10.34], [4.65, 4.35, 8.13], [0.42, 0.4, 7.31], [7.18, 0.5, 0.56], [1.02, 8.36, 8.95], [4.64, 9.07, 4.4], [8.7, 9.77, 3.57]], "O": [[5.69, 7.51, 8.18], [7.02, 5.38, 10.26], [3.94, 5.92, 10.25], [5.07, 9.25, 2.53], [8.6, 5.73, 3.37], [2.42, 0.57, 2.96], [0.3, 1.79, 1.09], [2.9, 8.13, 4.89], [5.0, 1.17, 0.55], [7.03, 1.86, 9.54], [0.92, 3.67, 3.57], [3.04, 5.46, 3.8], [8.98, 0.14, 10.32], [4.85, 2.45, 7.68], [0.89, 4.95, 0.42], [9.48, 4.17, 9.29], [5.7, 4.23, 1.94], [3.74, 5.96, 7.09], [2.06, 0.89, 8.39], [1.13, 10.19, 5.73], [7.75, 8.22, 2.69], [8.92, 7.09, 8.49], [9.51, 1.68, 7.19], [4.1, 8.82, 10.02], [7.33, 9.75, 8.08], [10.4, 9.19, 2.7], [1.2, 5.08, 5.97], [8.53, 3.21, 1.31], [2.96, 3.32, 1.46], [6.58, 0.48, 5.29], [7.36, 2.91, 4.22], [8.64, 8.51, 5.29], [1.71, 9.71, 10.32], [6.01, 5.67, 4.74], [2.89, 2.85, 5.51], [5.48, 6.75, 1.62], [2.53, 4.02, 8.38], [9.07, 4.1, 5.85], [4.92, 1.74, 3.21], [2.45, 7.7, 2.11], [4.89, 3.58, 10.06], [7.5, 0.59, 2.51], [2.68, 8.87, 7.81], [6.34, 5.06, 7.26], [9.76, 0.96, 3.98], [5.88, 8.09, 5.47], [1.29, 6.52, 8.57], [10.21, 9.45, 8.21], [6.83, 9.06, 0.14], [4.79, 0.17, 8.67], [0.53, 6.51, 3.49], [10.13, 7.66, 0.32], [3.92, 10.45, 5.66]], "Zn": [[7.26, 6.24, 8.57], [3.79, 7.56, 0.86], [9.1, 2.19, 5.24], [5.27, 0.84, 6.72], [10.29, 3.43, 0.32], [4.0, 0.08, 1.9], [3.42, 1.35, 4.47], [0.27, 0.35, 10.44], [1.19, 5.1, 2.24], [9.23, 1.63, 2.23], [0.99, 8.66, 1.28], [7.11, 9.4, 6.2], [0.8, 10.34, 3.87], [9.35, 8.23, 7.0], [2.81, 2.35, 7.41], [7.7, 3.59, 10.11], [3.74, 7.24, 8.69], [7.65, 4.23, 2.68], [9.6, 3.62, 7.57], [7.1, 4.28, 5.62], [10.09, 5.19, 4.6], [7.45, 7.09, 4.32], [8.37, 0.79, 8.51]]}}, "density": {"method": "The volume that VASP's r²SCAN+rVV10 gave after the learned potential's quench.", "known_error": "It was 4% from the measured density (root mean square) in 45 oxide glasses and dense films.", "g_per_cm3": 4.34}, "thermal_conductivity": {"method": "Calculated by the harmonic theory of Allen and Feldman, in r²SCAN+rVV10 without spin, by our plane-wave PAW DFT code. That relaxed the cell's atoms again at its volume, to 0.003 eV/Å, and found its force constants by perturbation theory, at 500 eV and Γ. They were interpolated to 4×4×4 wavevectors, with the long-ranged forces of the Born charges. A mode's diffusivity sums its couplings to the others by the heat flux, and we gave that sum's delta function a Gaussian's standard deviation of 1.2 meV, which is four spacings of the lower half of the modes. The modes have Bose–Einstein statistics, and the structure is frozen at every temperature. Anharmonicity, the long free paths of sound waves, any electrons' heat and a film's interfaces are left out.", "known_error": "It usually reads low, and it failed its check on films. For about 55 bulk oxide glasses at room temperature, it gave a median 0.8 of the measured value, and 0.65 to 1.1 for eight in ten. About a quarter of those were measured as diffusivities, which we multiplied by our own heat capacities. For 19 oxide and nitride films the median was 0.8 too, but that range was 0.5 to 1.6, and it predicted the changes between one laboratory's films no better than assuming none. In–Zn and In–Ga–Zn oxides read 0.45 to 0.75, and no oxide of Hf or Zr could be checked. Other temperatures are nearly unchecked, and the cold values can be much lower still, as Si₃N₄'s was at 100 K.", "at_300_k_w_per_m_k": 0.883, "along_x_y_and_z_at_300_k_w_per_m_k": [0.848, 0.863, 0.94], "by_temperature_w_per_m_k": {"100 K": 0.441, "150 K": 0.615, "200 K": 0.739, "250 K": 0.824, "300 K": 0.883, "400 K": 0.956, "500 K": 0.996, "600 K": 1.02}}, "dielectric_response": {"method": "Perturbation theory in r²SCAN+rVV10 by our DFT code, on a shifted 2×2×2 mesh, with the ions' part from the harmonic modes at Γ. One soft mode can dominate that part in a cell.", "known_error": "These weren't themselves checked against measurements. In 356 oxide cells both constants were a median 2% above those of a method in VASP, whose static constant erred by about 25% against measured oxides. That one was 1.6 to 1.8 times too high for five of nine films with much La or Zr, and only 0.4 to 0.6 of the four highest measured constants, those of Nb₂O₅, SrTa₂O₆, LaLuO₃ and a bismuth borate.", "electronic_dielectric_constant": 3.38, "static_dielectric_constant": 11.1, "mean_born_charges_e": {"Al": 2.67, "Ga": 2.85, "Mg": 2.01, "O": -1.93, "Zn": 1.98}}, "notes_on_the_results": {"remarks": ["1 of the 6 melts showed Bragg peaks at first, and ended amorphous only when cooled again, faster."]}, "run_times": ["r²SCAN+rVV10 relaxation, perturbation theory with a field and Allen–Feldman sums in our DFT code (100 atoms): 532 s on 16 vCPUs (AMD EPYC)."]}